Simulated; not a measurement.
{"formula": "CuGeF5", "space_group": "Immm", "property": "spin–orbit splittings at the band edges", "method": {"name": "r²SCAN with spin–orbit coupling", "program": "dft", "known_error": "In our tests on 11 semiconductors with no atom heavier than tellurium, r²SCAN's split-off energies were typically 5% under the measured ones (in Carrier and Wei, arXiv:cond-mat/0403409), while its gaps are usually too narrow, and its spin splittings have had only one test against measurement (Sakano et al., arXiv:1205.3005)."}, "notes": ["The bands, and so the gap, were made self-consistent with spin–orbit coupling, with no atom moved.", "The crystal has an inversion, which with time reversal keeps every level twofold, so no band's spins are split.", "Coordinates of k are in the reciprocal axes of the conventional cell.", "The remaining notes are on the crystal's structure and ground state.", "r²SCAN puts Cu's and Ag's filled d levels too high, so such a compound's gap is typically 1 to 2 eV too narrow, and can close."], "values": {"r²SCAN_gap_without_the_coupling_eV": 0.06, "r²SCAN_gap_with_the_coupling_eV": 0.06, "valence_top_at": "zone-boundary point k = (0.5, 0.5, 0.5)", "conduction_bottom_at": "Γ", "valence_spin_splitting_meV": 0, "valence_spin_splitting_coefficient_α_eV_Å": 0, "conduction_spin_splitting_meV": 0, "conduction_spin_splitting_coefficient_α_eV_Å": 0}, "structure": {"cell": {"a": 3.782, "b": 6.411, "c": 7.556}, "sites": [["Cu", "2a", 0, 0, 0], ["Ge", "2c", 0.5, 0.5, 0], ["F", "2d", 0.5, 0, 0.5], ["F", "4h", 0, 0.2775, 0.5], ["F", "4i", 0, 0, 0.264]], "relaxed_in": "r²SCAN", "starting_structure": "a calculated one from the Alexandria database"}, "ground_state": {"method": "r²SCAN", "program": "dft", "energy_above_hull_meV_per_atom": 90, "magnetic_order": "none"}, "notes_on_the_results": {"notes": ["Without the coupling, neither edge is a threefold level that lies clear of the other bands, so no split-off energy is given."]}, "run_times": {"this_property": ["r²SCAN+SOC single point with band energies (7 atoms, 288 k-points, with a search for the band edges over many further k-points): 10 s on 16 vCPUs (AMD EPYC)."]}}